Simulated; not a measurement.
{"formula": "Pa2InSb3", "space_group": "P-4m2", "property": "electric field gradients and quadrupole couplings", "method": {"name": "r²SCAN+rVV10", "program": "dft", "known_error": "In our tests on 74 crystals, 83 quadrupole couplings of various elements lay typically 10% from the measured ones, and within 25% four times in five, though small ones can be far off."}, "notes": ["The gradients are for atoms at rest. Vzz is the tensor's principal value of largest size. A coupling is the size of eQVzz/h, for the isotope's tabulated quadrupole moment Q (Stone, IAEA, INDC(NDS)-0833, 2021). A site's number counts its element's sites in the structure's order.", "Spin–orbit coupling is left out, which can move the gradients at and beside Pa, In and Sb. In our tests it moved some heavy elements' by next to nothing, and Bi's in Bi₂Se₃ by over half.", "The remaining notes are on the crystal's structure and ground state.", "Few compounds of Pa have been made, so a missing competing phase is likelier than usual.", "DFT can miss strong correlation in the 5f bands of protactinium, so the real states at the Fermi level may be quite different."], "caution": "Some of these results are doubtful; see the notes after them.", "values": {"sites": {"Pa": {"Vzz_1e21_V_per_m2": null}, "In": {"Vzz_1e21_V_per_m2": -19.2, "asymmetry": 0.0, "isotope": "115In", "quadrupole_coupling_size_MHz": 358, "highest_NQR_line_MHz": 59.7}, "Sb1": {"Vzz_1e21_V_per_m2": -13.2, "asymmetry": 0.0, "Vzz_axis": "along c", "isotope": "121Sb", "quadrupole_coupling_size_MHz": 173, "highest_NQR_line_MHz": 51.9}, "Sb2": {"Vzz_1e21_V_per_m2": 8.87, "asymmetry": 0.09, "Vzz_axis": "along c (towards a neighbouring Pa)", "isotope": "121Sb", "quadrupole_coupling_size_MHz": 116, "highest_NQR_line_MHz": 34.9}}}, "structure": {"cell": {"a": 4.292, "c": 8.728}, "sites": [["Pa", "2g", 0, 0.5, 0.2839], ["In", "1a", 0, 0, 0], ["Sb", "1b", 0.5, 0.5, 0], ["Sb", "2g", 0, 0.5, 0.6433]], "relaxed_in": "r²SCAN+rVV10", "starting_structure": "a calculated one from the Open Quantum Materials Database"}, "ground_state": {"method": "r²SCAN+rVV10", "program": "dft", "energy_above_hull_meV_per_atom": 0, "magnetic_order": "none"}, "notes_on_the_results": {"notes": ["In 10²¹ V/m², Vzz comes out as +10.8 (asymmetry 0.60) at Pa. That isn't given as a value, since the f shell may be partly filled, and this calculation can't be relied on for which of its orbitals are filled.", "By Löwdin's projections, Sb1's p orbital along the axis of Vzz holds 1.17 electrons, and the two across it 1.06 each on average; Sb2's p orbital along the axis of Vzz holds 1.08 electrons, and the two across it 1.14 each on average. These counts move charge from anions to cations, so they compare only between sites with like neighbours, and to about 0.03 electron. In our tests an imbalance of under 0.2 electron followed the gradient poorly.", "At In, a coarser mesh of k-points may change the gradient by up to a quarter, or by 0.04 × 10²¹ V/m² where it is small.", "The remaining notes are on the crystal's structure and ground state.", "Spin–orbit coupling takes the ground state's density of states at the Fermi level from 0.50 to 0.62 per eV per atom."]}, "run_times": {"this_property": ["r²SCAN+rVV10 single point with electric field gradients (6 atoms, 2,400 k-points): 59 s on 16 vCPUs (Intel Xeon).", "r²SCAN+rVV10 single point with electric field gradients (6 atoms, 1,152 k-points): 1.7 min on 4 vCPUs (Intel Xeon).", "r²SCAN+rVV10 single point (6 atoms, 512 k-points): 49 s on 4 vCPUs (Intel Xeon).", "Together these used 26 vCPU-minutes."]}}